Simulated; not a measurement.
{"formula": "Mg3Si2O5(OH)4", "space_group": "P31m", "property": "Pockels effect", "method": {"name": "r²SCAN perturbation theory for χ⁽²⁾, the Raman tensors and the Born charges, and r²SCAN+rVV10 finite displacements for the vibrations at Γ, in a clamped cell at 0 K and at low optical frequency", "program": "The DFT code, with our own scripts for combining those by Veithen, Gonze and Ghosez's formula", "known_error": "In our tests on ten bulk crystals with gaps over 1.5 eV in r²SCAN, a main entry was typically 16% from the measured one and 0.6 to 1.3 times it, but three or four times off against films of AlN and GaN, and other entries were rougher."}, "notes": ["r is in Voigt's notation, with x along a and z along c. Symmetry gives the entries that aren't listed, and all change sign in the inverted crystal.", "Each largest value is over all polarisations of the light and directions of the field. The field's sense, which isn't given, is the one that makes r positive, and its parts' signs follow that.", "A field E changes the refractive index n by −n³rE/2.", "The groups that contain hydrogen are held in one orientation here. In a real crystal such groups often turn or are disordered, which can average their share of the effect away.", "The remaining notes are on the crystal's structure and ground state.", "The gap in r²SCAN+rVV10 is typically 20 to 30% too narrow, by our tests."], "structure": {"cell": {"a": 5.302, "c": 7.216}, "sites": [["Mg", "3c", 0.3316, 0, 0], ["H", "1a", 0, 0, 0.2891], ["H", "3c", 0.6527, 0, 0.7329], ["Si", "2b", "1/3", "2/3", 0.3837], ["O", "1a", 0, 0, 0.1562], ["O", "2b", "1/3", "2/3", 0.1629], ["O", "3c", 0.5076, 0, 0.4675], ["O", "3c", 0.6656, 0, 0.8657]], "relaxed_in": "r²SCAN+rVV10", "starting_structure": "a measured one from the Crystallography Open Database"}, "values": {"largest_r_pm_per_V": 2.28, "largest_n3r_pm_per_V": 8.69, "largest_n3r_over_the_permittivity_along_the_field_pm_per_V": 2.15, "of_the_largest_r": {"light_polarised": "along c", "field": "along c", "electrons_part_pm_per_V": 0.65, "ions_part_pm_per_V": 1.64, "clamped_permittivity_along_the_field": 4.03, "vibrations_that_give_most": [{"frequency_cm-1": 237, "part_pm_per_V": 0.85, "kinetic_energy": "64% on O, 17% on Mg and 16% on Si"}, {"frequency_cm-1": 392, "part_pm_per_V": 0.47, "kinetic_energy": "72% on O and 23% on Mg"}, {"frequency_cm-1": 3815, "part_pm_per_V": 0.25, "kinetic_energy": "94% on H"}]}, "r_pm_per_V": {"r33": 2.28, "r13": 0.49, "r11": 0.19, "r51": -0.14}, "electrons_parts_pm_per_V": {"r33": 0.65, "r13": 0.03, "r11": 0.13, "r51": 0.03}, "ions_parts_pm_per_V": {"r33": 1.64, "r13": 0.46, "r11": 0.06, "r51": -0.17}, "refractive_indices_for_light_polarised": {"across c": 1.567, "along c": 1.561}}, "measured": ["Measured on Mg3Si2O5(OH)4 (antigorite): refractive index 1.57 (at 589 nm, single value for birefringent crystal).", "Measured on Mg3Si2O5(OH)4 (serpentine): refractive index 1.555 (at 589 nm, aggregate mean).", "Measured on Mg3Si2O5(OH)4 (antigorite): refractive index 1.56 (at 589 nm).", "Measured on Mg3Si2O5(OH)4 (chrysotile): refractive index 1.55 (at 589 nm).", "Measured on Mg3Si2O5(OH)4 (antigorite): refractive index 1.567 (single crystal, at 589 nm, mean of principal indices)."], "ground_state": {"method": "r²SCAN+rVV10", "program": "dft", "energy_above_hull_meV_per_atom": 0, "magnetic_order": "none"}, "notes_on_the_results": {"notes": ["The electrons' response keeps r²SCAN's own gap, which is about 5.1 eV on its k-mesh, though a mesh can miss the band edges. The cell is clamped, as above its acoustic resonances, so the part that a piezoelectric strain adds is left out.", "The product n³r is largest for about the same light and field as r.", "The ratio of n³r to the clamped permittivity along the field is largest for about the same light and field as r."]}, "run_times": {"this_property": ["r²SCAN DFPT Raman tensors and χ⁽²⁾ with their ground state (18 atoms, 3×3×3 k-mesh, 75-point k-mesh for the density and further k-points of its own for the field's response): 44 s on 16 vCPUs (Intel Xeon).", "r²SCAN+rVV10 finite-difference Γ-point phonons with their ground state (18 atoms, 81 k-points): 48 s on 16 vCPUs (AMD EPYC).", "r²SCAN DFPT permittivity and Born charges with their ground state (18 atoms, 81 k-points, further k-points of its own for the field's response): 11 s on 4 vCPUs (AMD EPYC 9R45).", "Together these used 25 vCPU-minutes."]}}